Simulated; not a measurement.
{"formula": "Cs2MnVBr6", "space_group": "Fm-3m", "property": "refractive index and optical absorption", "method": {"name": "r²SCAN+U+rVV10 by independent particles, moved to HSE06's gap, without excitons, local fields, phonons or spin–orbit coupling", "program": "dft", "known_error": "We have no test on magnets, and in our tests on 54 other crystals with direct gaps over 1.2 eV, it missed the refractive index measured below the gap by 3% on average."}, "notes": ["In a magnet one shift for all transitions is crude, and those within an ion's own shell, which colour many such crystals, are missing.", "The onsets share the error of HSE06's gap. In our tests on 44 magnetic insulators of 3d metals, HSE06 missed the measured gap, mostly an edge of absorption, by 0.7 eV on average, and was usually too wide.", "The remaining notes are on the crystal's structure and ground state.", "In our tests on five chlorides and bromides, the gap in r²SCAN with a U was up to 1.5 eV too narrow.", "r²SCAN+U+rVV10 can choose the wrong magnetic order, or give one to a crystal that really has none."], "values": {"refractive_index_at_long_wavelengths": 1.88, "electronic_permittivity": 3.52, "refractive_index_at_589_nm": 1.92, "abbe_number": 29, "onset_of_direct_absorption_at_1_per_μm_eV": 4.63, "onset_above_band_gap_eV": 1.56, "onset_of_direct_absorption_at_10_per_μm_eV": 4.96, "direct_absorption_at_589_nm_per_μm": 0, "efficiency_of_an_ideal_solar_cell_0.5_μm_thick_by_direct_absorption_percent": 0.2}, "structure": {"cell": {"a": 10.689}, "sites": [["Cs", "8c", 0.25, 0.25, 0.25], ["Mn", "4a", 0, 0, 0], ["V", "4b", 0.5, 0.5, 0.5], ["Br", "24e", 0.2509, 0, 0]], "relaxed_in": "r²SCAN+U+rVV10 (U = 1.7 eV on Mn and 1 eV on V)", "starting_structure": "a calculated one from the Alexandria database"}, "ground_state": {"method": "r²SCAN+U+rVV10", "program": "dft", "energy_above_hull_meV_per_atom": 47, "magnetic_order": "ferromagnetic"}, "notes_on_the_results": {"notes": ["Every transition is moved up by 0.93 eV, which makes the least direct gap 3.07 eV, as in HSE06. That is also its band gap.", "The transition across r²SCAN+U+rVV10's least direct gap, at X, is forbidden or nearly so: its Kane energy 2|p|²/m is under 0.01 eV. The first transition at that point whose mean Kane energy is 1 eV or more lies 1.78 eV higher.", "Direct absorption that is under 1 per μm, but can still matter in a thick piece, begins at the least direct gap of 3.07 eV.", "Up to 10 eV, the mean ε₂, smoothed by 0.1 eV, has peaks of 2.8 at 5.9 eV and 4.9 at 8.8 eV.", "Sunlight (AM1.5G) offers 1.5 mA/cm² above the band gap of 3.07 eV, of which a film 500 nm thick on a mirror, with no reflection at its front, absorbs 0.1. With only the radiative loss of a perfect absorber with that gap, a film's efficiency would be 0.2%."]}, "run_times": {"this_property": ["HSE06 single point with band energies (10 atoms, 3×3×3 k-mesh, bands at 3 k-points, spin-polarised): 29 s on 16 vCPUs (Intel Xeon).", "r²SCAN+U+rVV10 single point with independent-particle optics (10 atoms, 128 k-points, 112 bands, k·p interpolation between the k-points, spin-polarised): 65 s on 4 vCPUs (Intel Xeon).", "r²SCAN+U+rVV10 single point with independent-particle optics (10 atoms, 128 k-points, 1 k-point for the optics, 30 empty bands, spin-polarised): 49 s on 4 vCPUs (Intel Xeon).", "Together these used 15 vCPU-minutes."]}}